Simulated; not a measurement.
{"step": "N–H + H′₂ → N–H′ + HH′", "site": "a dangling bond on N, backed by two Si and one Ga", "place": "1.5 Å into the amorphous Si₃N₄ from interface 1, the metal face, (0001), of Al₀.₂₅Ga₀.₇₅N under Si₃N₄", "stack": "Si₃N₄ on the polar faces of Al₀.₂₅Ga₀.₇₅N", "series": ["the step X–H + H′₂ → X–H′ + HH′ (X is the site's own atom), at the dangling bonds in a stack of Si₃N₄ on the polar faces of Al₀.₂₅Ga₀.₇₅N", "X–H + H′₂ → X–H′ + HH′ (X is the site's own atom), at the dangling bond that H156 leaves in a stack of Si₃N₄ on the polar faces of Al₀.₂₅Ga₀.₇₅N, and in stacks of the same bonding, by the channel's share of Al"], "model": "The clean cell has 292 atoms and is 11.5 × 11.5 Å in the plane. It repeats 12 Å of Al₀.₂₅Ga₀.₇₅N and 11 Å of amorphous Si₃N₄, with no vacuum. In the plane the Al₀.₂₅Ga₀.₇₅N has r²SCAN's lattice constant of GaN (a = 3.184 Å). About a quarter of each plane's cations are Al, at random, but its band edges are an ordered alloy's. The film is one small network of about 3.0 g/cm³, which stands in for the glass. 10% of its atoms are H, which its band edges and permittivity leave out. Interface 1 has ten Ga–N and three Al–N bonds to the film. Interface 2 has seven N–Si bonds to the film, with three threefold N atoms left unbonded to it. Both faces' bonding was chosen by counting electrons, to fill every bond and to offset the crystal's polarisation. In r²SCAN the highest filled level, which lies mostly on N in the film, is 0.5 eV over the channel's valence edge. The cell has one twofold N atom, five fourfold N atoms and one fivefold Si atom. The cell has the bonds of a model of Si₃N₄ on the polar faces of GaN. That is one of 48 networks that were annealed by switching bonds under a model of springs, with 21 H atoms on chosen sorts of site. The learned potential PET-MAD relaxed the lowest, and r²SCAN chose among eight for a low energy, a clean gap, a small field in the channel and a usual density. The cell was aged until 47 anneals and pushes with PET-MAD proposed nothing that r²SCAN put 0.01 eV lower. r²SCAN then relaxed its atoms and its period. A real interface has many local structures, and this is only one.", "method": "Plane-wave PAW DFT in our DFT code, with waves that fade out about a cutoff of 510 eV and end at 561, the one k-point (¼, ¼, ¼) and 0.01 eV of Gaussian smearing. A model of springs sketched routes for this step, with its possible partners and the sides from which they meet. PET-MAD and another learned potential followed those, and proposed 2 routes. The meta-GGA r²SCAN took a single point at each one's top, and relaxed the ends of each, with all atoms free in a fixed lattice. It ran a climbing-image nudged elastic band of five inner images on 2 of them, and the one with about the lowest top is given, with a preference for the named bonds and for low ends. The screened hybrid HSE06 then relaxed that route's ends and band again. The values in the double range-separated hybrid HISS are single points on HSE06's structures. The values in r²SCAN+rVV10 and the GGA RPBE are single points on r²SCAN's structures. The periodic images of each stage's fitted dipole are removed by this study's own model of layered dielectrics. Every functional's start, top and end were solved with a search for lower electronic states. This is one step at one site of one model, and another mechanism can be lower. The energies have no vibrations, tunnelling or temperature.", "known_errors": "Against 10 measured activation energies of H₂'s reaction with dangling bonds and of the H's loss, with zero-point terms, HSE06 was 0.35 eV off on average (16% of their size). That missed our marks, but beat predicting no change between like cases. The others' mean misses were: HISS 0.36 eV (17%), r²SCAN 0.39 eV (18%). At the Si and Ge of a channel, its barriers counted from H₂ in the gas were on average 0.33 eV too low (21%), and its energies to free an H atom 0.48 eV too high (18%). Some of the measured barriers count from H₂ dissolved in the oxide, which could move that first error by 0.1 eV (6%) either way. Those are all in Si, SiGe, SiC or SiO₂, and no other material's, passivant's or step's energy was checked. In 162 cases drawn at random, a wider search from another seed found a top over 0.1 eV lower in r²SCAN for 11, by up to 1.05 eV (65% of its barrier). In 124 cases, VASP's r²SCAN barrier on the same structures differed by 0.01 eV on average (0.9%).", "conventions": "The reaction energy is the end's less the start's. Each is this route's own local minimum, with the reactants or the products side by side, and their lowest form can lie well under it. Atoms keep their numbers in the clean stack, but for added ones and the site's own H, which follow those, and z runs across the layers. Each near atom is given in one periodic image, so a bond may cross the cell's edge. An IAO charge is an atom's charge in our DFT code's intrinsic atomic orbitals.", "bonds_in_HSE06": {"broken": ["N155–H293", "H294–H295"], "formed": ["N155–H294", "H293–H295"]}, "barrier_eV": {"HSE06": 1.5, "HISS": 1.61, "r²SCAN": 1.48, "r²SCAN+rVV10": 1.48, "RPBE": 1.45}, "reverse_barrier_eV": {"HSE06": 1.5, "HISS": 1.61, "r²SCAN": 1.48, "r²SCAN+rVV10": 1.48, "RPBE": 1.45}, "reaction_energy_eV": {"HSE06": 0.0, "HISS": 0.0, "r²SCAN": 0.0, "r²SCAN+rVV10": 0.0, "RPBE": 0.0}, "eV over the neutral passivated site alone and H₂ in the gas": {"start": {"HSE06": 0.84, "HISS": 0.81, "r²SCAN": 0.79, "r²SCAN+rVV10": 0.67, "RPBE": 1.18}, "top": {"HSE06": 2.34, "HISS": 2.42, "r²SCAN": 2.26, "r²SCAN+rVV10": 2.15, "RPBE": 2.63}, "end": {"HSE06": 0.84, "HISS": 0.81, "r²SCAN": 0.79, "r²SCAN+rVV10": 0.67, "RPBE": 1.18}}, "agreement_of_the_functionals": {"spread_of_the_barrier": "0.16 eV, or 11% of HSE06's barrier", "all_give_the_reaction_energy_one_sign": true}, "paths": {"HSE06": {"distance_along_it_angstrom": [0.0, 1.76, 4.56, 6.7, 8.45, 10.35, 11.7], "uncorrected_energy_eV": [0.0, 0.24, 0.58, 1.5, 0.61, 0.23, 0.0], "lengths_angstrom": {"N155–H293": [1.04, 1.04, 1.03, 1.27, 2.12, 2.5, 2.64], "N155–H294": [2.47, 2.38, 2.04, 2.39, 2.32, 2.22, 1.04], "H293–H295": [2.29, 1.92, 1.91, 0.97, 0.75, 0.75, 0.76], "H294–H295": [0.76, 0.75, 0.75, 0.94, 1.87, 2.01, 1.98]}}, "r²SCAN": {"distance_along_it_angstrom": [0.0, 1.54, 4.53, 6.69, 8.9, 11.16, 11.46], "uncorrected_energy_eV": [0.0, 0.2, 0.61, 1.48, 0.43, 0.06, 0.0], "lengths_angstrom": {"N155–H293": [1.04, 1.04, 1.03, 1.27, 2.36, 2.61, 2.64], "N155–H294": [2.48, 2.41, 2.03, 2.4, 2.24, 1.07, 1.04], "H293–H295": [2.29, 1.91, 1.93, 0.97, 0.75, 0.76, 0.76], "H294–H295": [0.76, 0.75, 0.75, 0.93, 1.93, 2.02, 1.99]}}}, "hydrogen's_vibrations_in_r²SCAN": {"moving_atoms_with_all_others_held": ["H293", "H294", "H295"], "harmonic_modes_per_cm": {"start": [521, 616, 709, 832, 880, 1074, 1137, 2903, 3994], "top": ["1260i", 299, 1108, 1214, 1270, 1308, 1568, 1729, 2439], "end": [520, 617, 710, 832, 879, 1074, 1137, 2904, 3995]}, "zero_point_energy_to_add_eV": {"barrier": {"H": -0.107, "D": -0.076}, "reverse_barrier": {"H": -0.107, "D": -0.076}, "reaction_energy": {"H": 0.0, "D": 0.0}}}, "rates": {"about": "Estimates as (kT/h) exp(−barrier/kT), with any zero-point term above, and with no entropy or tunnelling. They are for atoms that already lie as at that end, so the supply of a reactant isn't in them. A barrier under 0.15 eV has none, nor has a path with no top between its ends, or an end that is held or that lies over a dip. The isotope ratio is from the harmonic partition functions of the modes above. An error of 0.1 eV is a factor of 18 at 125 °C, and of 6 at 400 °C.", "forward at 125 °C": {"log10_per_second": {"HSE06": -4.7, "HISS": -6.1, "r²SCAN": -4.5, "r²SCAN+rVV10": -4.5, "RPBE": -4.1}, "spread_in_decades": 2.0, "rate_over_that_with_D_for_every_moving_H": 3.1}, "forward at 400 °C": {"log10_per_second": {"HSE06": 2.7, "HISS": 1.9, "r²SCAN": 2.9, "r²SCAN+rVV10": 2.9, "RPBE": 3.1}, "spread_in_decades": 1.2, "rate_over_that_with_D_for_every_moving_H": 2.4}, "reverse at 125 °C": {"log10_per_second": {"HSE06": -4.7, "HISS": -6.1, "r²SCAN": -4.5, "r²SCAN+rVV10": -4.5, "RPBE": -4.1}, "spread_in_decades": 2.0, "rate_over_that_with_D_for_every_moving_H": 3.1}, "reverse at 400 °C": {"log10_per_second": {"HSE06": 2.7, "HISS": 1.9, "r²SCAN": 2.9, "r²SCAN+rVV10": 2.9, "RPBE": 3.1}, "spread_in_decades": 1.2, "rate_over_that_with_D_for_every_moving_H": 2.4}}, "electrons_in_HSE06": {"gap of Al₀.₂₅Ga₀.₇₅N, eV": 3.72, "start": {"iao_charges": {"H293": 0.31, "H294": 0.0, "H295": 0.06, "N155": -0.92}}, "top": {"iao_charges": {"H293": 0.21, "H294": 0.23, "H295": -0.13, "N155": -0.98}, "localised orbitals over the valence edge of Al₀.₂₅Ga₀.₇₅N": [{"eV": 0.6, "spin": "both", "filling": 1.0, "largest_shares": {"N253": 0.25, "H295": 0.1, "N155": 0.1, "N243": 0.07}}]}, "end": {"iao_charges": {"H293": 0.06, "H294": 0.31, "H295": 0.0, "N155": -0.92}}}, "ends_in_HSE06": {"start": [{"atom": "H293", "bonds_angstrom": {"N155": 1.041}}, {"atom": "H294", "bonds_angstrom": {"H295": 0.761}}, {"atom": "H295", "bonds_angstrom": {"H294": 0.761}}, {"atom": "N155", "bonds_angstrom": {"H293": 1.041, "Si215": 1.772, "Si231": 1.887, "Ga150": 2.228}, "bond_angles_degrees": [84.8, 102.8, 106.7, 110.4, 124.8, 126.1]}], "end": [{"atom": "H293", "bonds_angstrom": {"H295": 0.761}}, {"atom": "H294", "bonds_angstrom": {"N155": 1.041}}, {"atom": "H295", "bonds_angstrom": {"H293": 0.761}}, {"atom": "N155", "bonds_angstrom": {"H294": 1.041, "Si215": 1.772, "Si231": 1.887, "Ga150": 2.228}, "bond_angles_degrees": [84.8, 102.8, 106.7, 110.5, 124.8, 126.1]}]}, "near_atoms_in_HSE06_angstrom": {"start": {"H295": [1.79, 2.09, -1.02], "H294": [1.59, 1.36, -0.99], "H293": [-0.05, 1.36, 0.11], "N242": [1.35, 1.01, 1.31], "N155": [-0.77, 1.86, -0.45], "Si215": [-2.39, 1.58, 0.23], "Ga150": [-0.18, 1.4, -2.54], "N135": [1.24, 0.12, -3.1], "Si229": [3.05, 0.97, 0.86], "Si194": [1.61, 2.65, 1.89], "Si231": [-0.94, 3.58, 0.31], "N240": [3.74, 0.2, -0.43], "Ga142": [3.11, 0.5, -2.42], "N280": [0.34, 3.68, 1.5], "H159": [2.09, 3.66, -1.11], "N278": [-2.52, 3.25, 0.89], "N272": [-3.68, 1.88, -0.84], "N291": [3.22, 2.65, 1.11], "N129": [0.33, 3.15, -3.21], "Al136": [2.1, 3.62, -2.69], "N266": [-0.82, 4.79, -0.88], "H186": [2.17, 4.54, 0.04], "N121": [3.41, 2.31, -3.19]}, "top, those over 0.1 Å from the start": {"H295": [0.0, 0.0, 0.0], "H294": [0.57, 0.45, 0.59], "H293": [-0.28, 0.91, -0.18], "N242": [1.45, 1.02, 1.31], "N155": [-0.86, 1.96, -0.59], "Si229": [3.16, 1.0, 0.87], "H159": [1.97, 3.37, -1.06]}, "end, those over 0.1 Å from the start": {"H295": [1.59, 1.36, -0.99], "H294": [-0.05, 1.36, 0.11], "H293": [1.8, 2.09, -1.02]}}, "other_routes_in_r²SCAN": ["Its top lies 0.45 eV under the given one's, and in it N242–H293 also breaks and N155–H293 doesn't change as named."], "run_times": ["r²SCAN relaxation in our DFT code (292 atoms): 58 s on 16 vCPUs (AMD EPYC).", "r²SCAN single point with a search for lower states in our DFT code, 4 runs (292 to 294 atoms): 137 to 185 s each on 16 vCPUs (AMD EPYC).", "sketches of the reaction's routes from a model of springs: 5 s on 2 vCPUs (AMD EPYC).", "searches for saddles and their ends with a learned potential, and not DFT (294 atoms): 76 s on one shared H100.", "r²SCAN single point in our DFT code, 2 runs (294 atoms): 74 to 147 s each on 16 vCPUs (Intel Xeon).", "r²SCAN relaxation of a reaction's end in our DFT code, 4 runs (294 atoms): 98 to 174 s each on 16 vCPUs (AMD EPYC, AMD EPYC 9755, Intel Xeon, Intel Xeon 6975P-C).", "search of the reaction's routes with the learned potential PET-MAD (294 atoms): 1,355 s on 16 vCPUs (AMD EPYC).", "r²SCAN elastic band in our DFT code, 2 runs (294 atoms): 1,923 to 2,344 s each on 16 vCPUs (AMD EPYC 9755, Intel Xeon).", "HSE06 relaxation in our DFT code (292 atoms): 342 s on 16 vCPUs (AMD EPYC).", "HSE06 single point with a search for lower states in our DFT code (292 atoms): 37 s on one H200.", "HSE06 relaxation of a reaction's end in our DFT code, 2 runs (294 atoms): 693 to 720 s each on 16 vCPUs (AMD EPYC 9755).", "HSE06 elastic band in our DFT code (294 atoms): 2,522 s on 32 vCPUs (AMD EPYC).", "HSE06 single point with a search for lower states in our DFT code, 3 runs (294 atoms): 619 to 888 s each on 32 vCPUs (AMD EPYC, Intel Xeon).", "HISS single point with a search for lower states in our DFT code, 3 runs (294 atoms): 653 to 1,237 s each on 32 vCPUs (AMD EPYC, Intel Xeon).", "HISS single point with a search for lower states in our DFT code (292 atoms): 59 s on one H200.", "RPBE single point with a search for lower states in our DFT code, 4 runs (292 to 294 atoms): 109 to 281 s each on 16 vCPUs (AMD EPYC, Intel Xeon).", "r²SCAN+rVV10 single point with a search for lower states in our DFT code, 4 runs (292 to 294 atoms): 226 to 448 s each on 16 vCPUs (Intel Xeon).", "r²SCAN displacements of hydrogen in our DFT code, 3 runs (294 atoms): 599 to 1,629 s each on 16 vCPUs (AMD EPYC, Intel Xeon)."]}